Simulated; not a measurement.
{"formula": "K2ZrTe3", "space_group": "P2_1/c", "property": "refractive index and optical absorption", "method": {"name": "r²SCAN+rVV10 by independent particles, moved to HSE06's gap, without excitons, local fields, phonons or spin–orbit coupling", "program": "dft", "known_error": "In our tests on 54 crystals with direct gaps over 1.2 eV, it missed the refractive index measured below the gap by 3% on average, while Abbe numbers were about a quarter too high, and absorption near the edge was often only half the measured."}, "notes": ["If p, d or f levels of Te form a band edge, spin–orbit coupling mixes them, which can shrink the spread between polarisations."], "caution": "Some of these results are doubtful; see the notes after them.", "structure": {"cell": {"a": 8.745, "b": 14.339, "c": 7.013, "beta": 103.71}, "sites": [["K", "4e", 0.1193, 0.1394, 0.0232], ["K", "4e", 0.3346, 0.0295, 0.6492], ["Zr", "4e", 0.2905, 0.7503, 0.3105], ["Te", "4e", 0.0656, 0.6525, 0.0124], ["Te", "4e", 0.2751, 0.5853, 0.5747], ["Te", "4e", 0.4572, 0.1895, 0.3507]], "relaxed_in": "r²SCAN+rVV10", "starting_structure": "a calculated one from the Materials Project"}, "values": {"refractive_index_at_long_wavelengths": 3.22, "electronic_permittivity": 10.4, "refractive_index_at_589_nm": 3.34, "refractive_index_at_589_nm_by_polarisation": {"at 8° from a": 3.25, "along b": 3.32, "nearly perpendicular to the ab plane": 3.44}, "birefringence_at_long_wavelengths": 1.432, "birefringence_at_589_nm": 0.186, "abbe_number": null, "onset_of_direct_absorption_at_1_per_μm_eV": 0.73, "onset_above_band_gap_eV": 0.01, "onset_of_direct_absorption_at_10_per_μm_eV": 0.8, "direct_absorption_at_589_nm_per_μm": 6.5, "efficiency_of_an_ideal_solar_cell_0.5_μm_thick_by_direct_absorption_percent": 23.9}, "ground_state": {"method": "r²SCAN+rVV10", "program": "dft", "energy_above_hull_meV_per_atom": 10, "magnetic_order": "none"}, "notes_on_the_results": {"notes": ["Every transition is moved up by 0.24 eV, which makes the least direct gap 0.73 eV, as in HSE06. That is also its band gap, to within 0.02 eV.", "The transition across r²SCAN+rVV10's least direct gap, at Γ, is allowed: its Kane energy 2|p|²/m is 1.10 eV, as a mean over polarisations. That is summed over the 2 transitions within about 0.03 eV of the lowest.", "Some polarisation reaches 1 per μm at 0.73 eV, and at 1.06 eV all of them do, a spread of 0.33 eV. The first polarisation lies along c and the last perpendicular to the bc plane, 89° apart.", "Up to 8 eV, the mean ε₂, smoothed by 0.1 eV, has peaks of 12 at 0.9 eV, 9.1 at 2.5 eV, 7.2 at 3.9 eV and 5.9 at 6.2 eV.", "Light of 589 nm lies above the direct gap, so the index there is the real part of a complex one, which we haven't tested and which can change fast with the wavelength. The mean index doesn't rise from 656 nm to 486, where it is 2.91 and 2.84, so it has no Abbe number.", "Sunlight (AM1.5G) offers 59.4 mA/cm² above the band gap of 0.72 eV, of which a film 500 nm thick on a mirror, with no reflection at its front, absorbs 58.3. With only the radiative loss of a perfect absorber with that gap, a film's efficiency would be 23.9%.", "Spin–orbit coupling, which is left out, narrows the least direct gap by 0.10 eV, and may move the onsets by as much.", "The onsets share the error of HSE06's gap. In our tests on 27 semiconductors to which it gave under 1 eV, HSE06 missed the measured gap by 0.2 eV on average.", "The remaining notes are on the crystal's structure and ground state.", "The crystal lies 10 meV per atom above another structure of this formula, one from OQMD in space group P2_1/m.", "The ground state's band edges weren't searched for again with spin–orbit coupling, so its gap with that may be too wide.", "In r²SCAN+rVV10, a gap as narrow as this crystal's is often half the real one, or less."]}, "run_times": {"this_property": ["HSE06 single point with band energies (24 atoms, 8 k-points, bands at 6 k-points): 50 s on 32 vCPUs (Intel Xeon).", "r²SCAN+rVV10 single point with independent-particle optics (24 atoms, 40 k-points, 321 bands, k·p interpolation between the k-points): 96 s on 16 vCPUs (AMD EPYC).", "r²SCAN+rVV10 single point with independent-particle optics (24 atoms, 40 k-points, 1 k-point for the optics, 53 empty bands): 42 s on 16 vCPUs (AMD EPYC).", "Together these used 63 vCPU-minutes."]}}